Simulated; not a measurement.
{"formula": "RbAg2AsSe4", "space_group": "I222", "property": "spin–orbit splittings at the band edges", "method": {"name": "r²SCAN with spin–orbit coupling", "program": "dft", "known_error": "In our tests on 11 semiconductors with no atom heavier than tellurium, r²SCAN's split-off energies were typically 5% under the measured ones (in Carrier and Wei, arXiv:cond-mat/0403409), while its gaps are usually too narrow, and its spin splittings have had only one test against measurement (Sakano et al., arXiv:1205.3005)."}, "notes": ["The bands, and so the gap, were made self-consistent with spin–orbit coupling, with no atom moved.", "Coordinates of k are in the reciprocal axes of the conventional cell.", "The remaining notes are on the crystal's structure and ground state.", "r²SCAN+rVV10 puts Cu's and Ag's filled d levels too high, so such a compound's gap is typically 0.6 to 1.1 eV too narrow, and can close."], "caution": "Some of these results are doubtful; see the notes after them.", "values": {"r²SCAN_gap_without_the_coupling_eV": 0.16, "r²SCAN_gap_with_the_coupling_eV": 0.17, "valence_top_at": "zone-boundary point k = (0, 0, 1)", "conduction_bottom_at": "zone-boundary point k = (0, 0, 1)", "valence_spin_splitting_meV": 0, "valence_spin_splitting_coefficient_α_eV_Å": 0.09, "conduction_spin_splitting_meV": 0, "conduction_spin_splitting_coefficient_α_eV_Å": 0.1}, "structure": {"cell": {"a": 6.932, "b": 7.406, "c": 8.528}, "sites": [["Rb", "2a", 0, 0, 0], ["Ag", "4j", 0, 0.5, 0.1819], ["As", "2c", 0, 0, 0.5], ["Se", "8k", 0.1918, 0.1882, 0.3448]], "relaxed_in": "r²SCAN+rVV10", "starting_structure": "a calculated one from the Alexandria database"}, "ground_state": {"method": "r²SCAN+rVV10", "program": "dft", "energy_above_hull_meV_per_atom": 21, "magnetic_order": "none"}, "notes_on_the_results": {"notes": ["r²SCAN's gap with the coupling, 0.17 eV, is well under HSE06's with spin–orbit coupling, 0.74, which can make the spin splittings many times too large.", "Without the coupling, neither edge is a threefold level that lies clear of the other bands, so no split-off energy is given.", "Spins at the valence edge: the band's two branches lie within 1 meV of each other. Near the zone-boundary point k = (0, 0, 1) they part by 2αk, with a linear coefficient α of 0.09 eV Å along [0 0 1], 0.06 along [1 0 0], and under 0.05 at right angles to both. The spins point towards the point or away from it, in a radial pattern, one way where k lies along [1 0 0] and the other way where it lies across that. Their component along any one axis makes up at most 62% of their squared length, with each direction of k weighted by its splitting squared. But the spin–orbit field that splits the branches keeps less to one axis than the spins do, since they follow it more fully along some axes than along others. The field's share, which is the largest α² over the sum of α² along α's three principal axes, is 59%, and counts as the overall share. Rashba's pattern makes up 0% of the spins' squared length, with the same weights.", "Spins at the conduction edge: the band's two branches lie within 1 meV of each other. Near the zone-boundary point k = (0, 0, 1) they part by 2αk, with a linear coefficient α of 0.10 eV Å along [0 0 1], under 0.05 along [1 0 0], and next to nothing at right angles to both. The spins point towards the point or away from it, in a radial pattern, one way where k lies along [0 0 1] and the other way where it lies across that. Their component along any one axis makes up at most 77% of their squared length, with each direction of k weighted by its splitting squared. Rashba's pattern makes up 0% of the spins' squared length, with the same weights."]}, "run_times": {"this_property": ["r²SCAN single point, 2 runs (8 atoms): 16 s (45 k-points) and 20 s (192 k-points) on 4 vCPUs (Intel Xeon).", "r²SCAN single point with band energies, 2 runs (8 atoms, 108 k-points): 29 s (bands at 4 k-points) and 45 s (bands at 95 k-points) on 4 vCPUs (Intel Xeon).", "r²SCAN+SOC single point with band energies (8 atoms, 4×4×4 k-mesh, with a search for the band edges over many further k-points): 35 s on 16 vCPUs (Intel Xeon).", "Together these used 17 vCPU-minutes."]}}